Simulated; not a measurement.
{"formula": "AgScSnS3", "space_group": "Pnma", "property": "Mössbauer parameters", "of": {"nucleus": "119Sn"}, "method": {"name": "r²SCAN", "program": "dft", "known_error": "In our tests its isomer shifts missed 27 measured ones by 0.12 mm/s on average, and its splittings were typically a quarter off, and too large for tin(II)."}, "notes": ["The parameters are for atoms at rest. Velocities are for the γ ray of 23.87 keV. The splitting has the sign of eQVzz, for the excited level's tabulated quadrupole moment Q of −132 mb (Stone, IAEA, INDC(NDS)-0833, 2021).", "The isomer shift is against CaSnO₃ or SnO₂, from the density at the nucleus by a straight line that is fitted to the measured shifts of 27 sites. How well it ranks similar crystals hasn't been tested.", "Spin–orbit coupling is left out, which can move the gradients at and beside Sn. In our tests it moved some heavy elements' by next to nothing, and Bi's in Bi₂Se₃ by over half.", "The remaining notes are on the crystal's structure and ground state.", "r²SCAN puts Cu's and Ag's filled d levels too high, so such a compound's gap is typically 0.6 to 1.1 eV too narrow, and can close."], "structure": {"cell": {"a": 12.917, "b": 3.841, "c": 10.905}, "sites": [["Ag", "4c", 0.0428, 0.25, 0.08], ["Sc", "4c", 0.4908, 0.25, 0.855], ["Sn", "4c", 0.267, 0.25, 0.4561], ["S", "4c", 0.1042, 0.25, 0.8541], ["S", "4c", 0.1307, 0.25, 0.2806], ["S", "4c", 0.3938, 0.25, 0.0589]], "relaxed_in": "r²SCAN", "starting_structure": "a calculated one from the Open Quantum Materials Database"}, "values": {"sites": {"Sn": {"isomer_shift_mm_per_s": 3.64, "quadrupole_splitting_mm_per_s": 0.78, "Vzz_1e21_V_per_m2": -9.27, "asymmetry": 0.28, "Vzz_axis": "at 20° to its shortest bond (to S)"}}}, "ground_state": {"method": "r²SCAN", "program": "dft", "energy_above_hull_meV_per_atom": 71, "magnetic_order": "none"}, "notes_on_the_results": {"notes": ["By Löwdin's projections, Sn's valence shell holds 1.85 s and 1.67 p electrons, of which the p orbital along the axis of Vzz holds 0.62 electrons, and the two across it 0.53 each on average. These counts move charge from anions to cations, so they compare only between sites with like neighbours, and to about 0.03 electron. In our tests an imbalance of under 0.2 electron followed the gradient poorly. In a few test crystals an s electron was worth about +3.6 mm/s of shift, and a p electron −0.4."]}, "run_times": {"this_property": ["r²SCAN single point with electric field gradients (24 atoms, 84 k-points): 14 s on 16 vCPUs (Intel Xeon).", "r²SCAN single point (24 atoms, 84 k-points): 26 s on 16 vCPUs (Intel Xeon).", "Together these used 11 vCPU-minutes."]}}